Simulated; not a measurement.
{"material": "amorphous Ge₄₄Sb₅Te₂₈Se₂₃", "family": "selector and phase-change alloys", "design": {"base": "Ge", "second": "Se", "second_percent": 23, "third": "Te", "third_percent": 28, "fourth": "Sb", "fourth_percent": 5}, "nominal_atomic_percent": {"Ge": 44.0, "Sb": 5.0, "Se": 23.0, "Te": 28.0}, "method": "One cell of this glass, which learned potentials quenched from the melt and DFT then relaxed. One cell's values scatter about the glass's. The melts were cooled under a load, which was chosen to bring six trial glasses near their measured densities. So fast a quench leaves more disorder than a real glass has, and the composition may really crystallise or unmix. VASP then calculated the cells in r²SCAN+rVV10 at one k-point, without spin. A cell counts as relaxed if no force is over 0.15 eV/Å. A learned potential proposes how the ions follow a strain or a field, and directions in which it slides are pinned. That can leave one cell's modulus a fifth too high. The moduli are Voigt's averages, an upper bound. Neighbours are counted within 0.4 Å of the sum of their covalent radii but not across four-membered rings, and their means are over the atoms. The mean bond length averages each kind of bond's median. The formation energy is from the elements' crystals and molecules, whose runs had their own cutoff and k-meshes, with no correction. The electrons' responses are plain r²SCAN's. The spectrum is of independent electrons on a finer mesh, with the empty bands raised by HSE06's shift. Tauc's line is fitted where α is 100,000 to 400,000 per cm. The index is at 1550 nm, from that spectrum alone. The index leaves out the defects' absorption, below the Tauc gap or under 0.25 eV in r²SCAN. A nearly gapless cell's index can be a fifth from the others'.", "check_against_measurements": {"summary": "Against measurements on chalcogenide films and glasses, this method's mean error, and its root-mean-square error in a change, were: density 3% low and 4% (32 cases, and 1 with no value); Young's modulus 14% low and 20% (32 cases); index 7% high and 11% (18 cases); dielectric constant κ 4% high and 24% (8 cases, and 2 with no value); Tauc gap 22% low and 29% (27 cases). Over amorphous materials of all sorts, they were 1% high and 2% for 50 bond lengths, and 1% high and 13% for 53 coordination numbers. Between like materials the Tauc gap did no better than predicting no change. There were too few cases to judge dielectric constant κ. No formation energy or thermal conductivity was compared.", "properties": {"density": {"bar": "met", "least_change_taken_as_resolved": "10%"}, "Young's modulus": {"bar": "missed, with an error in a change of 20%, against a bar of 13% and 44% for predicting no change", "least_change_taken_as_resolved": "22%"}, "refractive index": {"bar": "missed, with an error in a change of 11%, against a bar of 3.5% and 22% for predicting no change", "least_change_taken_as_resolved": "13%"}, "mean bond length": {"bar": "missed, with an error in a change of 2.7% among films, against a bar of 2% and 22% for predicting no change", "least_change_taken_as_resolved": "4%"}, "mean coordination number": {"bar": "missed, with an error in a change of 13% (15% among films), against a bar of 10% and 69% for predicting no change", "least_change_taken_as_resolved": "17%"}}, "failed": {"Tauc gap, between like materials": "an error in a change of 29%, against a bar of 9% and 24% for predicting no change"}}, "atoms_in_the_cell": {"Ge": 44, "Sb": 6, "Se": 23, "Te": 28}, "density_g_per_cm3": 5.265, "youngs_modulus_gpa": 26.888, "mean_coordination": 2.97, "mean_bond_length_angstrom": 2.663, "formation_energy_ev_per_atom": -0.024, "static_dielectric_constant": 29.72, "refractive_index": 4.268, "tauc_gap_ev": 0.79, "bulk_modulus_gpa": 21.631, "shear_modulus_gpa": 10.399, "electronic_dielectric_constant": 14.783, "hse06_gap_between_levels_at_gamma_ev": 0.708, "failures": [], "structure_from_the_learned_potential": {"cubic_cell_side_angstrom": 14.258, "positions_angstrom": {"Ge": [[9.195, 9.914, 8.308], [0.008, 11.783, 9.624], [7.476, 9.485, 11.681], [6.274, 6.142, 9.803], [0.948, 10.8, 2.57], [9.724, 4.269, 10.605], [3.068, 12.074, 3.302], [5.4, 13.262, 13.311], [8.718, 7.87, 2.296], [10.746, 1.987, 6.162], [10.246, 5.125, 3.762], [14.217, 10.271, 0.308], [0.466, 6.976, 0.773], [10.847, 13.723, 1.353], [4.909, 13.028, 6.723], [4.686, 2.776, 9.889], [6.98, 1.861, 9.481], [4.359, 1.199, 3.834], [10.611, 11.731, 2.849], [0.638, 4.789, 11.065], [9.698, 2.122, 11.842], [11.486, 10.726, 7.704], [5.703, 10.822, 8.528], [9.191, 13.478, 13.661], [8.028, 0.305, 3.982], [1.398, 13.844, 6.209], [5.085, 6.642, 4.445], [6.466, 7.268, 7.53], [11.778, 5.011, 9.388], [13.521, 4.919, 6.164], [2.785, 10.917, 11.305], [13.435, 1.29, 12.261], [7.731, 0.075, 7.74], [7.083, 10.995, 1.211], [12.815, 8.216, 3.694], [5.614, 3.213, 5.201], [2.45, 5.602, 7.414], [4.74, 4.058, 1.507], [13.013, 11.821, 12.968], [9.358, 10.088, 1.407], [11.716, 12.978, 6.415], [3.435, 9.244, 0.851], [2.332, 3.723, 12.536], [6.167, 7.798, 2.507]], "Sb": [[12.959, 3.373, 14.172], [12.472, 7.683, 9.637], [2.184, 0.805, 0.84], [13.502, 2.217, 3.209], [2.696, 0.92, 9.616], [8.023, 4.461, 14.208]], "Se": [[8.073, 3.981, 8.907], [12.055, 10.972, 10.055], [9.834, 5.947, 1.294], [4.677, 1.46, 1.325], [12.659, 8.649, 7.193], [2.069, 0.143, 3.546], [2.223, 1.388, 12.345], [1.483, 8.702, 13.415], [1.677, 10.2, 9.165], [7.326, 9.458, 6.785], [7.449, 1.378, 11.787], [0.835, 12.611, 11.694], [5.697, 13.436, 4.312], [8.834, 5.854, 12.155], [7.28, 13.329, 1.264], [5.671, 10.112, 2.957], [11.154, 0.295, 11.717], [8.005, 1.844, 6.01], [5.884, 10.714, 13.349], [13.996, 13.611, 8.186], [9.918, 2.665, 14.152], [3.493, 0.897, 6.949], [4.635, 4.615, 8.286]], "Te": [[2.713, 11.449, 6.001], [10.439, 0.314, 8.31], [4.82, 4.236, 12.115], [3.421, 4.705, 3.902], [13.365, 13.771, 0.614], [7.064, 3.304, 2.864], [9.471, 7.733, 9.644], [1.597, 4.101, 0.723], [10.889, 4.688, 6.918], [13.053, 5.082, 3.429], [3.058, 12.435, 0.148], [5.076, 7.092, 0.272], [5.082, 8.759, 10.337], [10.165, 7.825, 4.5], [4.463, 13.027, 10.398], [12.917, 10.944, 4.059], [9.991, 10.835, 13.277], [10.758, 1.421, 3.151], [3.972, 7.846, 6.588], [12.352, 8.487, 1.027], [13.806, 2.184, 6.033], [7.956, 11.614, 9.942], [13.552, 2.989, 9.717], [1.419, 6.833, 9.686], [1.815, 8.319, 3.057], [9.23, 12.176, 5.034], [7.254, 5.665, 5.557], [13.057, 5.784, 12.649]]}}, "structure_relaxed_by_dft": {"cubic_cell_side_angstrom": 14.323, "positions_angstrom": {"Ge": [[9.117, 9.96, 8.319], [14.303, 11.832, 9.704], [7.502, 9.529, 11.804], [6.229, 6.156, 9.879], [1.165, 10.758, 2.615], [9.748, 4.271, 10.638], [3.282, 12.081, 3.373], [5.6, 13.338, 13.365], [8.825, 7.848, 2.054], [10.826, 1.965, 6.246], [10.367, 5.181, 3.696], [0.115, 10.36, 0.327], [0.405, 7.056, 0.708], [10.954, 13.782, 1.42], [4.917, 13.05, 6.809], [4.717, 2.731, 9.892], [7.048, 1.859, 9.46], [4.369, 1.228, 3.924], [10.763, 11.746, 2.877], [0.557, 4.855, 11.169], [9.748, 2.14, 11.901], [11.466, 10.792, 7.739], [5.528, 10.775, 8.582], [9.194, 13.653, 13.844], [8.036, 0.384, 3.99], [1.367, 13.764, 6.183], [4.719, 6.825, 4.387], [6.314, 7.28, 7.549], [11.791, 5.09, 9.416], [13.623, 4.95, 6.283], [2.798, 10.969, 11.377], [13.568, 1.28, 12.408], [7.776, 0.069, 7.711], [7.155, 10.96, 1.258], [12.865, 8.333, 3.72], [5.67, 3.37, 5.331], [2.378, 5.519, 7.56], [4.755, 4.132, 1.744], [13.126, 11.863, 13.056], [9.501, 10.135, 1.341], [11.677, 13.001, 6.361], [3.535, 9.201, 0.734], [2.337, 3.781, 12.553], [6.251, 7.525, 2.309]], "Sb": [[13.204, 3.408, 0.022], [12.483, 7.808, 9.668], [2.235, 0.838, 0.873], [13.572, 2.304, 3.253], [2.718, 0.885, 9.62], [8.208, 4.551, 0.052]], "Se": [[8.121, 3.991, 8.917], [12.049, 11.045, 10.117], [10.178, 5.958, 1.19], [4.715, 1.614, 1.408], [12.651, 8.715, 7.213], [2.106, 14.321, 3.473], [2.261, 1.444, 12.415], [1.492, 8.709, 13.405], [1.642, 10.254, 9.265], [7.206, 9.495, 6.839], [7.508, 1.352, 11.77], [0.834, 12.698, 11.782], [5.701, 13.483, 4.394], [8.735, 5.839, 12.153], [7.22, 13.337, 1.321], [5.753, 9.905, 2.903], [11.241, 0.335, 11.862], [8.164, 1.9, 6.027], [5.916, 10.764, 13.426], [14.111, 13.605, 8.199], [10.023, 2.697, 14.203], [3.441, 0.831, 7.011], [4.625, 4.59, 8.322]], "Te": [[2.769, 11.409, 6.04], [10.451, 0.194, 8.371], [4.838, 4.276, 12.069], [3.334, 4.496, 4.152], [13.458, 13.857, 0.604], [7.127, 3.319, 2.96], [9.499, 7.796, 9.663], [1.673, 4.271, 0.681], [10.931, 4.736, 6.938], [13.189, 5.143, 3.516], [3.182, 12.63, 0.106], [5.264, 7.265, 14.153], [5.053, 8.732, 10.482], [10.171, 7.894, 4.366], [4.45, 13.093, 10.43], [13.127, 11.072, 4.102], [9.936, 11.027, 13.264], [10.81, 1.482, 3.156], [3.704, 7.815, 6.833], [12.435, 8.697, 1.051], [13.975, 2.254, 6.078], [7.828, 11.624, 9.966], [13.531, 3.041, 9.838], [1.344, 6.871, 9.779], [1.899, 8.203, 2.978], [9.271, 12.255, 4.998], [7.083, 5.828, 5.468], [12.996, 5.775, 12.756]]}}, "run_times": ["melt and quench on a learned NEP in LAMMPS, and an anneal on PET-MAD-S 1.6, 6 runs (99 to 101 atoms): 930 to 1,014 s each on 4 vCPUs (AMD EPYC).", "r²SCAN+rVV10 relaxation in VASP, 6 runs (99 to 101 atoms): 534 to 1,205 s each on 16 vCPUs (AMD EPYC, Intel Xeon).", "r²SCAN response to a field in VASP, 3 runs (99 to 101 atoms): 1,442 to 3,630 s each on 16 vCPUs (AMD EPYC, Intel Xeon).", "r²SCAN+rVV10 force constants in VASP, 3 runs (99 to 101 atoms): 473 to 564 s each on 16 vCPUs (AMD EPYC, Intel Xeon).", "r²SCAN+rVV10 elastic constants in VASP, 6 runs (99 to 101 atoms): 706 to 1,185 s each on 16 vCPUs (AMD EPYC, Intel Xeon).", "HSE06 levels in VASP, 4 runs (99 to 101 atoms): 168 to 199 s each on 16 vCPUs (AMD EPYC, Intel Xeon).", "r²SCAN optical spectrum in VASP, 4 runs (99 to 101 atoms): 345 to 624 s each on 16 vCPUs (AMD EPYC, Intel Xeon).", "r²SCAN response to a field in VASP, with no result: 77 s on 16 vCPUs (Intel Xeon)."]}